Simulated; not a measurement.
{"formula": "Pd6Al5", "space_group": "Immm", "property": "orbital make-up of the electronic states", "method": {"name": "r²SCAN, with Löwdin's projections of the states", "program": "our DFT code", "known_error": "In our tests on 61 crystals, our DFT code and VASP agreed within 0.05 eV on a centre and 1 point on a share nine times in ten, but another choice of orbitals often changes a share by 10 to 60% of itself, and typically moves a centre by 0.1 eV, or by 0.3 for an early metal's d and 0.7 for a metal's p."}, "notes": ["Our DFT code projects the states on free atoms' orbitals, made orthogonal by Löwdin's method, and our own script averages over energy, so counts and shares are approximate.", "A shell's centre is the mean energy of the middle 80% of its filled states, over all its element's atoms, and its marks are the means around their 10% and 90% points. Its count includes its share of the bonds, so a formally empty shell has one too.", "Energies are from the Fermi level, and states are counted down to −12 eV, or −17 for Al 3p. A shell may have gaps between its marks, so its centre is a mean and needn't be a level. Weight in a distant band can pull a mark far out, and the centre too.", "Densities of states are of both spins, and are converged to about 5%, except beside narrow peaks and in dips. Those at the Fermi level are averaged over about 0.1 eV, so beside a steep edge they take in its tail.", "The rest of the states lies in shells that aren't named, such as most elements' outer s, or in no orbital, as between the atoms. Most metals' empty p shells aren't projected on, so their neighbours' counts and shares take in part of that weight."], "structure": {"cell": {"a": 4.322, "b": 5.825, "c": 12.946}, "sites": [["Pd", "4g", 0, 0.2541, 0], ["Pd", "8l", 0, 0.2476, 0.3378], ["Al", "2b", 0, 0.5, 0.5], ["Al", "4i", 0, 0, 0.166], ["Al", "4j", 0.5, 0, 0.33]], "relaxed_in": "r²SCAN", "starting_structure": "a calculated one from the Alexandria database"}, "values": {"filled_shells": {"Pd 4d": {"electrons_per_atom": 9.4, "centre_eV": -3.89, "lower_mark_eV": -5.8, "upper_mark_eV": -2.2}, "Al 3p": {"electrons_per_atom": 2.2, "centre_eV": -4.2, "lower_mark_eV": -7.8, "upper_mark_eV": -0.7}}, "states_at_the_fermi_level_per_eV_per_atom": 0.33, "mean_states_per_eV_per_atom_in_ranges_from_the_fermi_level": {"−1.5 to 0 eV": 0.32, "−0.3 to 0 eV": 0.33, "0 to 0.3 eV": 0.33, "0 to 1.5 eV": 0.29}, "shares_at_the_fermi_level_percent": {"Al 3p": 45, "Pd 4d": 37, "the rest": 18}, "states_at_the_fermi_level_per_eV_per_atom_of_its_element": {"Pd 4d": 0.22, "Al 3p": 0.32}}, "ground_state": {"method": "r²SCAN", "program": "our DFT code", "energy_above_hull_meV_per_atom": 75, "magnetic_order": "none"}, "notes_on_the_results": {"notes": ["Within 1.5 eV of the Fermi level the density of states, per eV and atom and averaged over about 0.1 eV, is highest (0.48) at −0.75 eV. Within 1.5 eV of the Fermi level it is lowest (0.17) at −1.15 eV."]}, "run_times": {"this_property": ["Our DFT code, r²SCAN single point with density of states (11 atoms, 9×9×9 k-mesh, 16×16×16 k-mesh for the density of states): 40 s on 16 vCPUs (AMD EPYC)."]}}